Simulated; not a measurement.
{"formula": "SnTaNbO6", "space_group": "P-31c", "property": "electric field gradients and quadrupole couplings", "method": {"name": "r²SCAN", "program": "dft", "known_error": "In our tests on 74 crystals, 83 quadrupole couplings of various elements lay typically 10% from the measured ones, and within 25% four times in five, though small ones can be far off."}, "notes": ["The gradients are for atoms at rest. Vzz is the tensor's principal value of largest size. A coupling is the size of eQVzz/h, for the isotope's tabulated quadrupole moment Q (Stone, IAEA, INDC(NDS)-0833, 2021).", "Spin–orbit coupling is left out, which can move the gradients at and beside Sn and Ta. In our tests it moved some heavy elements' by next to nothing, and Bi's in Bi₂Se₃ by over half.", "The remaining notes are on the crystal's structure and ground state.", "The gap in r²SCAN is typically 20 to 30% too narrow, by our tests."], "values": {"sites": {"Sn": {"Vzz_1e21_V_per_m2": -1.9, "asymmetry": 0.0}, "Ta": {"Vzz_1e21_V_per_m2": 4.07, "asymmetry": 0.0, "isotope": "181Ta", "quadrupole_coupling_size_MHz": 312, "highest_NQR_line_MHz": 66.9}, "Nb": {"Vzz_1e21_V_per_m2": 1.43, "asymmetry": 0.0, "Vzz_axis": "along c", "isotope": "93Nb", "quadrupole_coupling_size_MHz": 11.1, "highest_NQR_line_MHz": 1.85}, "O": {"Vzz_1e21_V_per_m2": 2.32, "asymmetry": 0.14, "isotope": "17O", "quadrupole_coupling_size_MHz": 1.44, "highest_NQR_line_MHz": 0.429}}}, "structure": {"cell": {"a": 5.313, "c": 10.316}, "sites": [["Sn", "2b", 0, 0, 0], ["Ta", "2c", "1/3", "2/3", 0.25], ["Nb", "2d", "2/3", "1/3", 0.25], ["O", "12i", 0.0005, 0.3788, 0.1441]], "relaxed_in": "r²SCAN", "starting_structure": "a calculated one from the Alexandria database"}, "ground_state": {"method": "r²SCAN", "program": "dft", "energy_above_hull_meV_per_atom": 96, "magnetic_order": "none"}, "notes_on_the_results": {"notes": ["By Löwdin's projections, Nb's d orbitals hold 3.02 electrons, and dxy + dx²−y² − (dxz + dyz)/2 − dz² is +0.05, with z along the axis of Vzz. These counts move charge from anions to cations, so they compare only between sites with like neighbours, and to about 0.03 electron. A positive imbalance makes Vzz more positive, but uneven p orbitals, which aren't counted, often outweigh it."]}, "run_times": {"this_property": ["r²SCAN single point with electric field gradients (18 atoms, 196 k-points): 12 s on 4 vCPUs (AMD EPYC).", "r²SCAN single point (18 atoms, 196 k-points): 20 s on 4 vCPUs (AMD EPYC).", "Together these used 2.1 vCPU-minutes."]}}